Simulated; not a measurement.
{"formula": "RbNaOsF6", "space_group": "P312", "property": "orbital make-up of the electronic states", "method": {"name": "r²SCAN, with Löwdin's projections of the states", "program": "our DFT code", "known_error": "In our tests on 61 crystals, our DFT code and VASP agreed within 0.05 eV on a centre and 1 point on a share nine times in ten, but another choice of orbitals often changes a share by 10 to 60% of itself, and typically moves a centre by 0.1 eV, or by 0.3 for an early metal's d and 0.7 for a metal's p."}, "notes": ["Our DFT code projects the states on free atoms' orbitals, made orthogonal by Löwdin's method, and our own script averages over energy, so counts and shares are approximate.", "A shell's centre is the mean energy of the middle 80% of its filled states, over all its element's atoms, and its marks are the means around their 10% and 90% points. Its count includes its share of the bonds, so a formally empty shell has one too.", "What a shell has below the lowest energy that is counted, as in the 2s bands of N, O and F, is left out, so its count can be short.", "Energies are from the valence-band top, and states are counted down to −12 eV, or −17 for Rb 4p. A shell may have gaps between its marks, so its centre is a mean and needn't be a level. Weight in a distant band can pull a mark far out, and the centre too.", "The shares of the highest filled and the lowest empty state are means over any states that are degenerate with them. Those within 0.3 eV can differ, since a flatter band nearby can outweigh that state.", "The rest of the states lies in shells that aren't named, such as most elements' outer s, or in no orbital, as between the atoms. Most metals' empty p shells aren't projected on, so their neighbours' counts and shares take in part of that weight.", "These states are calculated without spin–orbit coupling, which would split Os 5d and Rb 4p.", "The remaining notes are on the crystal's structure and ground state.", "The magnetic orders were compared without spin–orbit coupling, which is strong on Os, and can change which is lowest.", "r²SCAN can choose the wrong magnetic order, or give one to a crystal that really has none."], "caution": "The crystal's structure or ground state is in some doubt; see the notes after the results.", "values": {"filled_shells": {"Rb 4p": {"electrons_per_atom": 6.0, "centre_eV": -10.45, "lower_mark_eV": -10.5, "upper_mark_eV": -10.1}, "Os 5d": {"electrons_per_atom": 5.4, "centre_eV": -4.03, "lower_mark_eV": -7.8, "upper_mark_eV": -0.2}, "F 2p": {"electrons_per_atom": 5.6, "centre_eV": -5.67, "lower_mark_eV": -7.6, "upper_mark_eV": -4.4}}, "shares_within_0.3_eV_of_the_valence_band_top_percent": {"Os 5d": 74, "F 2p": 24, "the rest": 2}, "shares_within_0.3_eV_of_the_conduction_band_bottom_percent": {"Os 5d": 78, "F 2p": 21, "the rest": 2}, "shares_of_the_highest_filled_state_percent": {"Os 5d": 74, "F 2p": 25, "the rest": 1}, "shares_of_the_lowest_empty_state_percent": {"Os 5d": 78, "F 2p": 20, "the rest": 2}, "other_spins_edge_below_the_valence_band_top_eV": 0.62, "other_spins_edge_above_the_conduction_band_bottom_eV": 2.19, "top_and_bottom_have_opposite_spins": false}, "structure": {"cell": {"a": 5.748, "c": 5.827}, "sites": [["Rb", "1a", 0, 0, 0], ["Na", "1d", "1/3", "2/3", 0.5], ["Os", "1f", "2/3", "1/3", 0.5], ["F", "6l", 0.3893, 0.0439, 0.6849]], "relaxed_in": "r²SCAN", "starting_structure": "a calculated one from the Alexandria database"}, "ground_state": {"method": "r²SCAN", "program": "our DFT code", "energy_above_hull_meV_per_atom": 50, "magnetic_order": "ferromagnetic", "kind_of_order_is_decided_in_this_method": false}, "notes_on_the_results": {"notes": ["The highest energy at which Rb 4p holds most of the states is −10.35 eV, and the next band begins 2.00 eV above that.", "The remaining notes are on the crystal's structure and ground state.", "The magnetic order is undecided, since the lowest states are too close to rank with confidence.", "A distortion to a lower symmetry strains the crystal by up to 1.4% and shifts atoms by up to 0.06 Å, which is averaged out in the structure that is given.", "Without a U, the gap in r²SCAN of a compound with moments on an open d shell can be several times too narrow.", "By the formula's charges, its Os has four 5d electrons, and in an octahedron spin–orbit coupling usually leaves such an ion with no moment (J = 0). So the real crystal may well have no moments on Os, and no order of them. In our tests K₂OsBr₆ and Ba₂YIrO₆ kept their moments even with the coupling, though both are really non-magnetic (Warzanowski et al., doi:10.1103/PhysRevB.108.125120, 2023; and Hammerath et al., arXiv:1707.06027, 2017)."]}, "run_times": {"this_property": ["Our DFT code, r²SCAN single point with density of states (9 atoms, 180 k-points, 1,210-point k-mesh for the density of states, spin-polarised): 99 s on 16 vCPUs (Intel Xeon)."]}}